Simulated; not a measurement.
{"formula": "Y2Be2SiO7", "space_group": "P-42_1m", "property": "large polarons", "method": {"name": "r²SCAN, by Fröhlich's model and Feynman's solution of it, from the band masses, the Born charges and the vibrations at Γ", "program": "dft", "known_error": "In our tests on six simple semiconductors and halides, the electrons' coupling lay within 20% of the value that follows from measurements in five (listed by Devreese, arXiv:cond-mat/0004497) and was half of it in CuCl (whose measured phonon we took from memory), and holes, edges of d or f bands and compounds of Pb, Bi or Po weren't tested."}, "notes": ["Masses are in electron masses, at the polar phonons' energy from each band edge, and α is the Fröhlich coupling. The model leaves out short-range forces, which can trap a carrier whatever its α.", "The remaining notes are on the crystal's structure and ground state.", "The gap in r²SCAN is typically 20 to 30% too narrow, by our tests."], "values": {"electron_frohlich_coupling": 2.42, "electron_polaron_binding_meV": 189, "electron_polaron_mass_m_e": 1.2, "hole_frohlich_coupling": null, "hole_polaron_binding_meV": null, "hole_polaron_mass_m_e": null, "mean_longitudinal_polar_phonon_meV": 75}, "structure": {"cell": {"a": 7.285, "c": 4.754}, "sites": [["Y", "4e", 0.1591, 0.6591, 0.4932], ["Be", "4e", 0.3631, 0.8631, 0.0407], ["Si", "2a", 0, 0, 0], ["O", "2c", 0, 0.5, 0.8186], ["O", "4e", 0.3584, 0.8584, 0.7087], ["O", "8f", 0.0814, 0.1626, 0.8007]], "relaxed_in": "r²SCAN", "starting_structure": "a measured one from the Crystallography Open Database"}, "ground_state": {"method": "r²SCAN", "program": "dft", "energy_above_hull_meV_per_atom": 0, "magnetic_order": "none"}, "notes_on_the_results": {"notes": ["ε∞ is 3.39 and ε₀ is 10.7, and 1/ε∞ − 1/ε₀, as a mean over directions, is 0.202. The longitudinal polar modes that screen most lie between 38 and 133 meV. One mean stands for them only roughly.", "Electrons, at Γ: the conductivity mass is 0.75, and α uses ⟨√m⟩² = 0.75. Summed over the polar modes, α is 2.42, and with a mean phonon of 75 meV the length √(ħ/2mω) is 8.2 Å. The polaron is bound by 189 meV, and its mass is 1.2.", "Holes, at A: the conductivity mass is 4.6, and α uses ⟨√m⟩² = 5.2, over 2 bands. Summed over the polar modes, α is 6.41, and with a mean phonon of 75 meV the length √(ħ/2mω) is 3.1 Å. The polaron is bound by 546 meV, and its mass is 87. With the band's anisotropy, the coupling is taken to add to the polaron's mass as α = 7.32 would in a round band. The bands' mixing, which is left out, would make the polaron heavier. By direction and band, the masses run from about 2.7 to 16 or more, so one mass stands for them only roughly. The polaron's binding and mass are unsure, since so strongly coupled a carrier may well trap itself and hop, which a large polaron's model doesn't describe. None of these numbers for the holes counts as a value, since in r²SCAN another valley at Γ, or a flat stretch of the band, lies within 0.05 eV of their edge, and the model leaves that out."]}, "run_times": {"this_property": ["r²SCAN DFPT Γ-point phonons, permittivity and Born charges with their ground state (24 atoms, 48 k-points, further k-points of its own for the field's response): 51 s on 16 vCPUs (AMD EPYC).", "r²SCAN single point with band energies, 2 runs (24 atoms, 48 k-points, bands at 49 k-points): 10 to 11 s each on 16 vCPUs (AMD EPYC).", "r²SCAN single point with band energies, 3 runs (24 atoms, 48 k-points): from 14 s (bands at 7 k-points) to 15 s (bands at 3 k-points) on 4 vCPUs (AMD EPYC), summing to 43 s.", "Together these used 22 vCPU-minutes."]}}